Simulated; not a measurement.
{"formula": "MnIn2Zr2S6", "space_group": "C2/m", "property": "phonon spectrum", "method": {"name": "harmonic phonons by finite displacements in r²SCAN", "program": "The DFT code for the forces and phonopy 4.13 for the interpolation, with our own scripts for the force constants and sums", "known_error": "In our tests of r²SCAN on magnetic insulators, mostly with a U, the highest optical frequency at Γ, without any longitudinal shift, was typically 1% from the measured one and at worst 35% (17 crystals), and the entropy, which lacks the spins' part, up to 22% too low (4)."}, "notes": ["The force constants are from frozen waves at 6 distinct wavevectors, on a superlattice that is at least 12 Å across.", "The LO–TO splitting is from Born charges and ε∞ found by perturbation theory with PBEsol+U, on the crystal as relaxed in PBEsol+U, with a U of 3.9 eV on Mn, so the longitudinal modes and the highest frequency are less sure than the rest.", "The optical frequencies at Γ are without the shift of the longitudinal modes.", "The sums over the modes are given whether or not the crystal survives to each temperature, and leave out anharmonicity, thermal expansion and the spins' part.", "An instability between the calculated wavevectors could be missed, as could a weak one to a uniform strain.", "The Debye temperature is that of a Debye spectrum with the same mean frequency, and can lie far from the usual one, which rests on the sound waves.", "Wavevectors q are in the reciprocal axes of the conventional cell. After ≡ comes the shortest equivalent one.", "The remaining notes are on the crystal's structure and ground state.", "r²SCAN can choose the wrong magnetic order, or give one to a crystal that really has none."], "caution": "Some of these results are doubtful; see the notes after them.", "values": {"has_imaginary_modes": null, "highest_frequency_cm-1": 336, "optical_frequencies_at_gamma_cm-1": [1, 45, 48, 49, 58, 59, 88, 91, 121, 127, 141, 151, 159, 163, 170, 170, 190, 216, 229, 243, 243, 245, 249, 250, 255, 269, 270, 295, 312, 320], "highest_longitudinal_frequency_at_gamma_cm-1": 328, "frequencies_at_zone_boundary_cm-1": {"q = (0, 0, 1/2)": [11, 36, 36, 38, 39, 58, 59, 70, 88, 89, 96, 123, 129, 145, 149, 163, 166, 170, 170, 187, 217, 230, 231, 240, 245, 246, 250, 253, 276, 280, 314, 319, 336], "q = (1/2, 1/2, 1/2)": [23, 31, 33, 38, 42, 55, 68, 80, 87, 89, 95, 101, 126, 131, 139, 152, 160, 171, 190, 199, 225, 226, 241, 244, 254, 256, 261, 264, 266, 277, 285, 316, 324], "q = (1, 0, 0) ≡ (0, 1, 0)": [23, 23, 33, 44, 56, 58, 71, 79, 84, 93, 95, 99, 123, 131, 144, 161, 165, 172, 176, 200, 222, 223, 243, 249, 249, 258, 262, 263, 275, 281, 283, 317, 323], "q = (1/2, 1/2, 0)": [28, 32, 32, 44, 55, 61, 70, 82, 89, 89, 94, 100, 127, 132, 142, 149, 153, 172, 188, 196, 220, 227, 240, 245, 246, 252, 260, 265, 270, 292, 301, 317, 326], "q = (1, 0, 1/2) ≡ (0, 1, 1/2)": [30, 31, 38, 39, 44, 64, 66, 82, 83, 93, 95, 100, 121, 133, 140, 156, 163, 170, 179, 202, 221, 223, 243, 243, 249, 253, 258, 270, 283, 284, 292, 314, 323]}, "dispersion_cm-1": {"(ζ, 0, 0)": {"ζ = 0": [0, 0, 0, 1, 45, 49, 57, 58, 59, 89, 91, 121, 128, 141, 151, 159, 170, 170, 188, 216, 219, 229, 243, 244, 245, 250, 255, 269, 270, 285, 312, 312, 320], "ζ = 1/2*": [25, 32, 35, 46, 55, 58, 69, 81, 90, 91, 100, 101, 120, 137, 143, 153, 157, 173, 175, 197, 220, 226, 240, 242, 242, 255, 257, 269, 280, 280, 306, 321, 324], "ζ = 1": [23, 23, 33, 44, 56, 58, 71, 79, 84, 93, 95, 99, 123, 131, 144, 161, 165, 172, 176, 200, 222, 223, 243, 249, 249, 258, 262, 263, 275, 281, 283, 317, 323]}, "(0, ζ, 0)": {"ζ = 0": [0, 0, 0, 1, 47, 48, 49, 58, 59, 88, 91, 124, 127, 141, 151, 163, 170, 170, 190, 216, 216, 229, 243, 245, 249, 250, 254, 269, 270, 293, 295, 312, 320], "ζ = 1/2*": [15, 18, 31, 42, 54, 57, 58, 61, 76, 86, 94, 109, 113, 142, 151, 163, 165, 173, 191, 196, 222, 232, 237, 244, 253, 254, 260, 269, 271, 284, 290, 314, 322], "ζ = 1": [23, 23, 33, 44, 56, 58, 71, 79, 84, 93, 95, 99, 123, 131, 144, 161, 165, 172, 176, 200, 222, 223, 243, 249, 249, 258, 262, 263, 275, 281, 283, 317, 323]}, "(0, 0, ζ)": {"ζ = 0": [0, 0, 0, 1, 45, 49, 58, 59, 88, 91, 110, 121, 127, 141, 151, 159, 163, 170, 170, 190, 216, 229, 243, 244, 245, 249, 250, 255, 269, 270, 312, 320, 328], "ζ = 1/4*": [8, 22, 23, 42, 45, 46, 58, 59, 88, 90, 106, 122, 128, 143, 150, 161, 165, 170, 171, 189, 216, 229, 238, 243, 245, 246, 251, 252, 273, 275, 313, 320, 332], "ζ = 1/2": [11, 36, 36, 38, 39, 58, 59, 70, 88, 89, 96, 123, 129, 145, 149, 163, 166, 170, 170, 187, 217, 230, 231, 240, 245, 246, 250, 253, 276, 280, 314, 319, 336]}}, "density_of_states": {"bin_width_cm-1": 20, "percent_of_modes": [2, 7, 9, 5, 10, 4, 4, 7, 7, 4, 2, 7, 12, 7, 3, 4, 3]}, "mean_frequency_cm-1": 166, "mean_frequency_by_element_cm-1": {"Mn": 119, "In": 46, "Zr": 148, "S": 219}, "debye_temperature_of_the_mean_frequency_K": 318, "widest_gap_cm-1": 0, "zero_point_energy_meV_per_atom": 30.8, "vibrational_free_energy_meV_per_atom": {"50 K": 29, "100 K": 24, "200 K": 1, "298 K": -32, "600 K": -178, "1000 K": -430}, "vibrational_entropy_J_per_K_mol_atoms": {"50 K": 6.6, "100 K": 15.0, "200 K": 28.1, "298 K": 37.1, "600 K": 53.9, "1000 K": 66.5}, "isochoric_heat_capacity_J_per_K_mol_atoms": {"50 K": 8.6, "100 K": 15.7, "200 K": 21.6, "298 K": 23.3, "600 K": 24.5, "1000 K": 24.8}, "isochoric_specific_heat_at_298_K_J_per_g_K": 0.389, "mean_on_site_force_constant_N_per_m": {"Mn": 54, "In": 19, "Zr": 152, "S": 100}, "rms_displacement_along_one_axis_at_298_K_Å": null, "rms_displacement_along_one_axis_at_0_K_Å": null, "rms_displacement_by_axis_at_298_K_Å": null}, "structure": {"cell": {"a": 6.409, "b": 11.139, "c": 7.728, "beta": 105.7}, "sites": [["Mn", "2a", 0, 0, 0], ["In", "4h", 0, 0.1645, 0.5], ["Zr", "4g", 0, 0.3334, 0], ["S", "4i", 0.2704, 0, 0.8084], ["S", "8j", 0.2338, 0.1708, 0.1968]], "relaxed_in": "r²SCAN", "starting_structure": "a calculated one from the Alexandria database"}, "ground_state": {"method": "r²SCAN", "program": "dft", "energy_above_hull_meV_per_atom": 40, "magnetic_order": "antiferromagnetic"}, "notes_on_the_results": {"notes": ["No mode is imaginary at the wavevectors that were calculated. Between them the interpolation dips to 7i cm⁻¹ in a few modes, which is probably its own error.", "The mode of 1 cm⁻¹ at Γ is within the calculation's noise of zero, and so might be imaginary.", "The zone's boundary is listed only where a wave doubles the cell. The softest mode there has 99% of its kinetic energy on In, and moves the atoms mostly along c. In moves furthest.", "The spectrum has no gap wider than 6 cm⁻¹.", "The displacements are unsettled and may be far off, and the sums at 50 to 200 K are less sure than the rest, since they rest on the longest waves, which the interpolation makes too soft.", "The forces are those of its calculated antiferromagnetic order at 0 K.", "The dispersion's lines are in the reciprocal axes of the conventional cell, and run from Γ up to the wave that doubles the primitive cell. A point with * is interpolated, which is least sure for the lowest branches, and can make a real mode imaginary. At ζ = 0 the longitudinal modes have their shift for that direction. Here the interpolation may well make the lowest modes too soft.", "The remaining notes are on the crystal's structure and ground state.", "Without a U, the gap in r²SCAN of a compound with moments on an open d shell can be several times too narrow."]}, "run_times": {"this_property": ["r²SCAN single point, 90 runs (spin-polarised): from 38 s (22 atoms, 96 k-points) to 2.7 min (44 atoms, 48 k-points) on 16 vCPUs, summing to 2.4 h.", "PBEsol+U single point, 4 runs (22 atoms, spin-polarised): from 11 s (12 k-points, light settings) to 16 s (24 k-points) on 4 vCPUs (AMD EPYC), summing to 53 s.", "PBEsol+U single point (22 atoms, 96 k-points, spin-polarised): 11 s on 16 vCPUs (AMD EPYC).", "PBEsol+U search for the lowest filling of the orbitals, 2 runs (22 atoms, 9 k-points, spin-polarised, light settings): 10 to 12 s each on 4 vCPUs (AMD EPYC).", "PBEsol+U relaxation, 2 runs (22 atoms, spin-polarised): 18 s (80 k-points, 2 steps) and 26 s (40 k-points, 7 steps) on 16 vCPUs (AMD EPYC).", "PBEsol+U single point with band energies, 2 runs (22 atoms, 80 k-points, spin-polarised): 25 s (bands at 36 k-points) and 57 s (bands at 105 k-points) on 16 vCPUs (AMD EPYC).", "PBEsol+U DFPT permittivity and Born charges with their ground state (22 atoms, 50 k-points, 108-point k-mesh for the density and further k-points of its own for the field's response, spin-polarised): 5.2 min on 16 vCPUs (AMD EPYC).", "phonopy, phonon spectrum and thermal properties from given force constants (11 atoms): 10 s on 4 vCPUs (Intel Xeon).", "phonopy, phonon density of states from given force constants (11 atoms): 5 s on 4 vCPUs (Intel Xeon).", "phonopy, phonon dispersion from given force constants (11 atoms): 2 s on 4 vCPUs (AMD EPYC).", "Together these used 40 vCPU-hours."]}}